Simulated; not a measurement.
{"formula": "Rh4AlSi3", "space_group": "R3", "property": "relaxed structure and formation energy", "method": {"name": "r²SCAN", "program": "dft", "known_error": "On alloys and other crystals with few anions or none in our tests, it missed measured formation enthalpies by 0.05 eV per atom and volumes by 1.5% on average. Its competing phases and elements may have used any of our builds. Put on one zero, their energies agreed within 0.13 meV per atom in nine of ten, but about one magnetic run in fifty ended in another state."}, "notes": ["A learned potential took the relaxation's first steps, and DFT finished it. No distortion of lower symmetry was looked for, except any that an order of spins or orbitals brings, so the crystal may be unstable against one.", "The hull is built from a list of measured and predicted phases of these elements, in the same method. Most of those were relaxed by a learned potential and then loosely by DFT, which in a few left the potential's cell as it was.", "In our tests the cohesive energies of 22 transition metals missed by 0.4 eV per atom on average, and a compound carries its elements' errors in proportion.", "The states at the Fermi level are averaged over about 0.1 eV.", "A label such as Rh1 counts that element's sites, in the structure's order.", "The formation energy is relative to fcc Rh, fcc Al and diamond Si.", "Our list of phases has no other structure of this formula, so none was compared."], "structure": {"cell": {"a": 6.642, "c": 8.218}, "sites": [["Rh", "3a", 0, 0, 0], ["Rh", "9b", 0.0217, 0.758, 0.4647], ["Al", "3a", 0, 0, 0.6929], ["Si", "9b", 0.0996, 0.3879, 0.9032]], "relaxed_in": "r²SCAN", "before_relaxation": {"source": "a calculated one, made by putting other elements into a structure from the Materials Project or the Crystallography Open Database and relaxing it with the learned potential PET-OMat", "space_group": "R3", "cell": {"a": 6.664, "c": 8.316}, "sites": [["Rh", "3a", 0, 0, 0], ["Rh", "9b", 0.018, 0.7574, 0.4698], ["Al", "3a", 0, 0, 0.6976], ["Si", "9b", 0.1013, 0.3894, 0.9069]]}}, "values": {"formation_energy_eV_per_atom": -0.871, "energy_above_hull_meV_per_atom": 55, "cohesive_energy_eV_per_atom": 5.79, "band_gap_eV": 0.0, "states_at_fermi_level_per_eV_per_atom": 0.6, "unenhanced_sommerfeld_coefficient_mJ_per_K2_per_mol_of_atoms": 1.41, "density_g_per_cm3": 8.3, "volume_Å3_per_atom": 13.08, "magnetic_order": "none", "dimensions_of_bonding": 3, "is_polar": true, "nearest_neighbours_Å": {"Rh–Si": 2.45, "Rh–Al": 2.52}, "neighbours": {"Rh1": "6 Si (3 at 2.45 and 3 at 2.60 Å), 1 Al at 2.52 Å and 6 Rh (3 at 2.83 and 3 at 2.94 Å)", "Rh2": "5 Si at 2.46 to 2.61 Å, 2 Al at 2.52 and 2.58 Å and 6 Rh at 2.83 to 2.94 Å", "Al": "7 Rh (4 at 2.52 and 3 at 2.58 Å) and 6 Si at 2.89 Å", "Si": "7 Rh at 2.45 to 2.61 Å, 2 Al at 2.89 Å and 4 Si (2 at 2.91 and 2 at 2.98 Å)"}, "lowest_mixture_of_other_formulas": [{"formula": "RhSi", "space_group": "Pnma", "share_of_atoms": 0.75, "formation_energy_eV_per_atom": -0.846, "structure_is_from": "the Materials Project"}, {"formula": "RhAl", "space_group": "Pm-3m", "share_of_atoms": 0.25, "formation_energy_eV_per_atom": -1.167, "structure_is_from": "the Materials Project"}], "energy_above_that_mixture_meV_per_atom": 55}, "notes_on_the_results": {"notes": ["No lower state came from starting with parallel or opposed spins."]}, "run_times": {"relaxation_and_ground_state": ["The learned potential PET-MAD, first guess at the structure, which DFT may not use (8 atoms): 14 s on 4 vCPUs (AMD EPYC).", "r²SCAN single point, 9 runs (8 atoms): from 10 s (108 k-points, spin-polarised) to 23 s (864 k-points) on 4 vCPUs (AMD EPYC), summing to 2.2 min.", "r²SCAN single point, 5 runs (spin-polarised, light settings): from 8 s (16 atoms, 162 k-points) to 24 s (16 atoms, 216 k-points) on 16 vCPUs (AMD EPYC), summing to 65 s.", "r²SCAN relaxation (8 atoms, 432 k-points, 6 steps): 11 s on 16 vCPUs (AMD EPYC).", "r²SCAN single point with band energies (8 atoms, 432 k-points, bands at 342 k-points): 12 s on 16 vCPUs (AMD EPYC).", "Together these used 33 vCPU-minutes."]}}